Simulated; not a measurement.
{"formula": "TiIrSb", "space_group": "F-43m", "property": "Seebeck coefficient against doping and temperature", "of": {"carriers": "holes"}, "method": {"name": "Boltzmann equation at a constant relaxation time, on r²SCAN's bands with spin–orbit coupling", "program": "The DFT code and BoltzTraP2 26.3.1", "known_error": "In our tests on 18 doped crystals with gaps under 1 eV in r²SCAN, it missed 76 measured coefficients by 24 μV/K in the median, and nine in ten by under 100."}, "notes": ["BoltzTraP2 interpolated the bands from 128 k-points that symmetry leaves distinct, and misses further points near the edges by about 1 meV.", "In an intermetallic compound of a transition metal, HSE06 can make the gap far too wide.", "Each mass is that of one parabolic band with as many holes and the same conductivity or Seebeck coefficient. Those are of the holes alone, and count the undoped crystal's own among them.", "While one sign of carrier conducts, the coefficient depends on how the relaxation time changes with energy, and not on its length. The second set of values has scattering in proportion to the density of states, which in doped crystals missed measurements by more, nearly always falling short, and sometimes had the wrong sign.", "Doping only moves the Fermi level in the static crystal's bands, which is crude at 10²¹ per cm³. Phonon drag and polarons are left out, and whether the crystal can be so doped or so heated isn't calculated.", "The remaining notes are on the crystal's structure and ground state.", "With spin–orbit coupling a gap in r²SCAN is usually too narrow, so it needn't be nearer the real one than the gap without."], "caution": "Some of these results are doubtful; see the notes after them.", "values": {"net_doping_per_cm3": [1e+18, 1e+19, 1e+20, 1e+21], "seebeck_coefficient_microvolt_per_K": {"300 K": [562, 365, 181, 65], "600 K": [669, 472, 280, 130], "900 K": [284, 534, 354, 184]}, "seebeck_coefficient_with_scattering_by_density_of_states_microvolt_per_K": {"300 K": [501, 305, 127, 23], "600 K": [594, 398, 206, 56], "900 K": [208, 443, 263, 95]}, "conductivity_over_relaxation_time_1e18_per_ohm_m_s": {"300 K": [0.028, 0.28, 2.8, 23], "600 K": [0.025, 0.25, 2.5, 22], "900 K": [0.049, 0.23, 2.3, 21]}, "undoped_seebeck_coefficient_microvolt_per_K": {"600 K": -137, "900 K": -45}, "undoped_seebeck_coefficient_with_scattering_by_density_of_states_microvolt_per_K": {"600 K": -212, "900 K": -80}, "undoped_conductivity_over_relaxation_time_1e18_per_ohm_m_s": {"600 K": 0.0011, "900 K": 0.044}, "undoped_carriers_of_each_sign_per_cm3": {"600 K": 1.8e+16, "900 K": 9e+17}, "fermi_level_below_the_valence_band_top_eV": {"300 K": [-0.1, -0.04, 0.03, 0.18], "600 K": [-0.27, -0.15, -0.02, 0.16], "900 K": [-0.43, -0.28, -0.1, 0.12]}, "conductivity_mass_in_electron_masses": {"300 K": [0.99, 0.99, 1.0, 1.2], "600 K": [1.1, 1.1, 1.1, 1.3], "900 K": [1.2, 1.2, 1.2, 1.3]}, "seebeck_mass_in_electron_masses": {"300 K": [1.7, 1.7, 1.7, 2.2], "600 K": [2.0, 2.0, 2.0, 2.5], "900 K": [2.4, 2.4, 2.4, 2.8]}, "highest_power_factor_over_relaxation_time_1e10_W_per_m_K2_s": {"300 K": 9.8, "600 K": 37, "900 K": 71}, "doping_at_that_power_factor_per_cm3": {"300 K": 1e+21, "600 K": 1e+21, "900 K": 1e+21}, "seebeck_coefficient_at_that_power_factor_microvolt_per_K": {"300 K": 65, "600 K": 130, "900 K": 184}, "with_a_coefficient_of_at_least_100_microvolt_per_K": {"highest_power_factor_over_relaxation_time_1e10_W_per_m_K2_s": {"300 K": 9.8}, "doping_at_that_power_factor_per_cm3": {"300 K": 3e+20}, "seebeck_coefficient_at_that_power_factor_microvolt_per_K": {"300 K": 119}}, "gap_of_these_bands_eV": 0.94}, "structure": {"cell": {"a": 6.137}, "sites": [["Ti", "4a", 0, 0, 0], ["Ir", "4c", 0.25, 0.25, 0.25], ["Sb", "4b", 0.5, 0.5, 0.5]], "relaxed_in": "r²SCAN", "starting_structure": "a calculated one from the Alexandria database"}, "ground_state": {"method": "r²SCAN", "program": "dft", "energy_above_hull_meV_per_atom": 0, "magnetic_order": "none"}, "notes_on_the_results": {"notes": ["The undoped crystal's own electrons and holes change the coefficient by 10 μV/K or more up to 10¹⁹ per cm³ at 900 K, and the second set's often at heavier doping and lower temperature too. Those values hang on the gap, and on giving electrons and holes the same relaxation time. HSE06 gives these bands a gap of 1.59 eV.", "The bands have a gap of 0.94 eV, against a gap of 1.07 eV without spin–orbit coupling.", "Within 0.3 eV of their top, the valence bands have maxima at Γ (one valley, shared by 2 bands).", "The undoped values hang on the gap, and the coefficient above all on the assumption that electrons and holes have the same relaxation time. At 600 K they hold only for a perfect crystal, since a real one's defects can outnumber so few carriers. At 300 K the gap is too wide for the sums to give them.", "The highest power factor is sought among the dopings of 10¹⁷ to 10²¹ per cm³ that give the coefficient the carriers' own sign, and leave the Fermi level within 0.5 eV of the gap. At 300, 600 and 900 K it is still rising at one of those limits. At 300 K its coefficient is under 100 μV/K in size, so the carriers' own conduction of heat would leave a poor thermoelectric.", "The remaining notes are on the crystal's structure and ground state.", "Without spin–orbit coupling, a narrow gap in r²SCAN of a compound of Sb, Te, Hg or Tl can be too wide as well as too narrow."]}, "run_times": {"this_property": ["r²SCAN+SOC single point with band energies, 3 runs (3 atoms, 6×6×6 k-mesh): from 11 s (bands at 14 k-points) to 27 s (bands at 119 k-points) on 4 vCPUs (Intel Xeon), summing to 50 s.", "BoltzTraP2, band interpolation and Boltzmann transport (3 atoms, 14 bands, 128 irreducible k-points): 16 s on 4 vCPUs (AMD EPYC).", "BoltzTraP2, band interpolation and search for valleys (3 atoms, 14 bands, 128 irreducible k-points): 4 s on 4 vCPUs (AMD EPYC).", "Together these used 4.7 vCPU-minutes."]}}